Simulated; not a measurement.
{"formula": "YWN2", "space_group": "Pnma", "property": "surface energy and work function", "of": {"face": "(1 1 2)", "termination": "N, with N at 0.14 Å and YW at 0.86 Å beneath it as cut"}, "method": {"name": "r²SCAN on a slab", "program": "dft", "known_error": "In our r²SCAN tests, work functions were 0.2 eV too low on average and up to 0.7 (37 faces of 16 crystals), and five elements' mean surface energies within 21% of measurement; compounds' are untested."}, "notes": ["The surface stress is rough: in our test on one face of a metal, it went from 0.8 to 1.9 N/m with the mesh and the thickness.", "The cut parts a slightly buckled plane of atoms, and a face that ends in the whole plane can have very different values.", "The cut breaks 18.0 Y–W (3.17 to 3.39 Å), 15.4 Y–N (2.38 to 2.44 Å), 10.3 W–N (2.14 to 2.25 Å), 10.3 Y–Y (3.19 to 3.60 Å) and 7.7 W–W (2.63 to 3.19 Å) bonds per nm², for the two new faces together.", "The slab is bare and stoichiometric. A learned potential (PET-OMat) chose its cut and starting positions, from which r²SCAN relaxed it. A reconstruction may have been missed, and no other thickness was tried.", "The values leave out spin–orbit coupling."], "values": {"surface_energy_J_per_m2": 1.84, "work_function_eV": 3.87, "tensile_surface_stress_averaged_over_directions_N_per_m": 2.0, "outer_atoms_move_out_from_slab_middle_A": {"N": -0.1}}, "structure": {"cell": {"a": 5.715, "b": 3.191, "c": 10.5}, "sites": [["Y", "4c", 0.0785, 0.25, 0.1458], ["W", "4c", 0.4358, 0.25, 0.9065], ["N", "4c", 0.1651, 0.25, 0.7503], ["N", "4c", 0.2617, 0.25, 0.4927]], "relaxed_in": "r²SCAN", "starting_structure": "a calculated one, made by putting other elements into a structure from the Materials Project or the Crystallography Open Database and relaxing it with the learned potential PET-OMat", "slab": {"atoms": 80, "thickness_A": 12.3, "surface_cell": {"a": 6.55, "b": 12.29, "gamma": 75.3}}}, "ground_state": {"method": "r²SCAN", "program": "dft", "energy_above_hull_meV_per_atom": 0, "magnetic_order": "none"}, "notes_on_the_results": {"notes": ["Another cut of this face gives 1.9 J/m²."]}, "run_times": {"this_property": ["The learned potential PET-OMat, first guess at the structure, which DFT may not use (16 atoms): 11 s on 4 vCPUs (AMD EPYC).", "The learned potential PET-OMat, screening and relaxations of candidate slabs, 3 runs (at most 112 atoms): from 79 s (1 face) to 4.0 min (15 faces) on 16 vCPUs, summing to 7.2 min.", "r²SCAN relaxation in a fixed cell, 2 runs (80 atoms, 18 k-points, cell with vacuum, 7 steps): 80 to 99 s each on 16 vCPUs (AMD EPYC).", "r²SCAN single point (80 atoms, 45 k-points, cell with vacuum): 1.8 min on 16 vCPUs (AMD EPYC).", "r²SCAN single point (16 atoms, 1,215 k-points): 91 s on 4 vCPUs (AMD EPYC 9R45).", "r²SCAN single point (80 atoms, 45 k-points, cell with vacuum): 6 s on one H100 GPU.", "r²SCAN relaxation in a fixed cell, 2 runs (32 atoms, cell with vacuum): 49 s (42 k-points, 7 steps) and 51 s (48 k-points, 8 steps) on 16 vCPUs (AMD EPYC).", "r²SCAN single point, 4 runs: from 21 s (16 atoms, 1,224 k-points) to 47 s (32 atoms, 90 k-points, cell with vacuum) on 16 vCPUs (AMD EPYC), summing to 2.4 min.", "Together these used 4.4 vCPU-hours and 6 s of an H100.", "These runs were for 4 cuts of its faces together."]}}